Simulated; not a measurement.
{"material": "Al₀.₅Ga₀.₅N/Al₀.₂₅Ga₀.₇₅N on AlN(0001)", "family": "junctions of wurtzite nitrides and oxides", "design": {"substrate": "AlN", "face": "0001", "first": "Al0.5Ga0.5N", "second": "Al0.25Ga0.75N"}, "junction": "Al₀.₅Ga₀.₅N/Al₀.₂₅Ga₀.₇₅N on AlN(0001)", "substrate": "AlN", "face": "0001", "method": "VASP. Each layer is strained to the substrate's lattice and relaxed in r²SCAN+rVV10. Its band edges are HSE06's, plus the shift that spin–orbit coupling gives the valence edge in r²SCAN. A superlattice of the two, relaxed in r²SCAN, lines them up. An alloy's conduction edge is the centre of its lowest unfolded valley.", "check_against_measurements": {"summary": "Against ten measured wurtzite junctions, all with GaN or ZnO as one side, changes in the barrier for holes were worse than predicting none. That comes from ScAlN on GaN, which missed a second-hand value (Jin et al., 2020, as quoted by Lonergan et al., 2026) by 0.79 eV. Our DFT code gives the same barrier within 0.01, and the cause is unchecked. Scandium was left out of these rules after that was seen. The other nine missed by 0.07 on average, where their measured barriers average only 0.11 and none is over 0.25, so they miss the bar too. Of four barriers for electrons, two came out at about half the measured value, and one at over twice it. Larger barriers are unchecked, and the gaps weren't scored.", "properties": {"barrier for electrons": {"bar": "missed, with only four measured junctions against the six needed, which were 0.18 eV off on barriers that average 0.33", "least_change_taken_as_resolved": "0.35 eV"}, "barrier for holes": {"bar": "missed, with an error in a change of 0.25 eV, or 0.09 without one junction with scandium, where predicting no change has 0.17 and the bar is half of that", "least_change_taken_as_resolved": "0.35 eV"}}, "failed": {"barrier for holes, counting one junction with scandium, which was then left out of the family": "an error in a change of 0.25 eV, against a bar of 0.09 and 0.17 for predicting no change"}}, "limits": "The atoms are at rest and the interfaces abrupt. Each layer is taken as coherent and uniform, whether or not it could be grown so. This method's gaps are mostly too small, by up to about 0.3 eV in cubic III–V compounds, 0.5 in cubic II–VI ones and 0.9 in ZnO, so it can close a narrow gap that is really open. On this polar face the layers' polarisation gives them fields. The barriers are the steps at the interfaces, without those. An alloy's small cell can split its top valence bands without any strain, which lifts its valence edge. The small cell also mixes the valleys, so the conduction edge can lie 0.3 eV above the cell's lowest level, and is then uncertain by about 0.1. The line-up is the mean over two cuts of the alloy's cell, of which the first is shown.", "definition": "A barrier is the step in energy that a carrier meets in passing from the first layer into the second, as the mean of the superlattice's two interfaces. For electrons it is the second layer's conduction edge less the first's, and for holes the first layer's valence edge less the second's.", "barriers_eV": {"HSE06": {"electrons": -0.312, "holes": -0.2}, "HSE06 with spin–orbit coupling": {"electrons": -0.312, "holes": -0.199}}, "alignment_as_calculated": "of type I, with both carriers in the second layer, though its smaller barrier is near enough to zero for the method's error to change the type", "fields_along_0001_in_the_superlattices_layers_MV_per_cm": [1.0, -1.5], "first_layer": {"material": "Al0.5Ga0.5N", "cell": "one special quasirandom structure of 32 atoms", "unstrained_a_by_Vegards_law_A": 3.142, "mean_strain_in_plane_percent": -1.27, "strain_along_growth_axis_percent": 0.79, "mean_tensile_stress_in_plane_GPa": -6.0, "mean_bond_lengths_A": {"Al–N": 1.881, "Ga–N": 1.932}, "band_gap_eV": {"HSE06": 4.369, "HSE06 with spin–orbit coupling": 4.367}, "HSE06_valleys_above_conduction_edge_eV": {"Γ": [0.0], "U": [1.34, 1.36, 1.35], "K": [1.73], "M": [2.31, 2.36, 2.34]}, "r2SCAN_splitting_of_top_two_valence_bands_by_strain_and_the_cells_low_symmetry_eV": 0.024, "structure_before_relaxing": {"cell_A": [[6.204, 0.0, 0.0], [-3.102, 5.373, 0.0], [0.0, 0.0, 10.23]], "symbols": ["Al", "N", "Al", "N", "Ga", "N", "Ga", "N", "Al", "N", "Al", "N", "Ga", "N", "Ga", "N", "Al", "N", "Ga", "N", "Al", "N", "Ga", "N", "Ga", "N", "Al", "N", "Ga", "N", "Al", "N"], "positions_A": [[-0.0, 1.791, 1.279], [-0.0, 1.791, 3.197], [1.551, 0.895, 3.836], [1.551, 0.895, 0.639], [-0.0, 1.791, 6.394], [-0.0, 1.791, 8.312], [1.551, 0.895, 8.952], [1.551, 0.895, 5.755], [-1.551, 4.477, 1.279], [-1.551, 4.477, 3.197], [-0.0, 3.582, 3.836], [-0.0, 3.582, 0.639], [-1.551, 4.477, 6.394], [-1.551, 4.477, 8.312], [-0.0, 3.582, 8.952], [-0.0, 3.582, 5.755], [3.102, 1.791, 1.279], [3.102, 1.791, 3.197], [4.653, 0.895, 3.836], [4.653, 0.895, 0.639], [3.102, 1.791, 6.394], [3.102, 1.791, 8.312], [4.653, 0.895, 8.952], [4.653, 0.895, 5.755], [1.551, 4.477, 1.279], [1.551, 4.477, 3.197], [3.102, 3.582, 3.836], [3.102, 3.582, 0.639], [1.551, 4.477, 6.394], [1.551, 4.477, 8.312], [3.102, 3.582, 8.952], [3.102, 3.582, 5.755]]}, "structure_after_relaxing": {"cell_A": [[6.204, 0.0, 0.0], [-3.102, 5.373, 0.0], [0.0, 0.0, 10.232]], "symbols": ["Al", "N", "Al", "N", "Ga", "N", "Ga", "N", "Al", "N", "Al", "N", "Ga", "N", "Ga", "N", "Al", "N", "Ga", "N", "Al", "N", "Ga", "N", "Ga", "N", "Al", "N", "Ga", "N", "Al", "N"], "positions_A": [[0.003, 1.789, 1.298], [0.032, 1.808, 3.186], [1.555, 0.896, 3.806], [1.553, 0.894, 0.707], [0.01, 1.792, 6.377], [0.005, 1.792, 8.314], [1.558, 0.897, 8.981], [1.589, 0.913, 5.702], [-1.559, 4.475, 1.295], [-1.557, 4.477, 3.196], [-0.007, 3.581, 3.807], [-0.036, 3.563, 0.695], [-1.553, 4.479, 6.377], [-1.585, 4.462, 8.326], [-0.005, 3.584, 8.981], [-0.002, 3.583, 5.691], [3.099, 1.798, 1.286], [3.068, 1.815, 3.171], [4.648, 0.903, 3.831], [4.652, 0.936, 0.687], [3.093, 1.796, 6.38], [3.095, 1.831, 8.276], [4.644, 0.903, 8.963], [4.618, 0.915, 5.775], [1.561, 4.472, 1.291], [1.556, 4.44, 3.235], [3.109, 3.576, 3.823], [3.141, 3.559, 0.623], [1.554, 4.467, 6.387], [1.583, 4.456, 8.342], [3.106, 3.574, 8.96], [3.105, 3.54, 5.709]]}}, "second_layer": {"material": "Al0.25Ga0.75N", "cell": "one special quasirandom structure of 32 atoms", "unstrained_a_by_Vegards_law_A": 3.162, "mean_strain_in_plane_percent": -1.9, "strain_along_growth_axis_percent": 1.06, "mean_tensile_stress_in_plane_GPa": -9.1, "mean_bond_lengths_A": {"Al–N": 1.876, "Ga–N": 1.927}, "band_gap_eV": {"HSE06": 3.856, "HSE06 with spin–orbit coupling": 3.856}, "HSE06_valleys_above_conduction_edge_eV": {"Γ": [0.0], "U": [1.67, 1.66, 1.65], "K": [2.16], "M": [2.83, 2.79, 2.8]}, "r2SCAN_splitting_of_top_two_valence_bands_by_strain_and_the_cells_low_symmetry_eV": 0.017, "structure_before_relaxing": {"cell_A": [[6.204, 0.0, 0.0], [-3.102, 5.373, 0.0], [0.0, 0.0, 10.375]], "symbols": ["Al", "N", "Ga", "N", "Ga", "N", "Ga", "N", "Ga", "N", "Al", "N", "Ga", "N", "Ga", "N", "Ga", "N", "Ga", "N", "Al", "N", "Ga", "N", "Ga", "N", "Ga", "N", "Al", "N", "Ga", "N"], "positions_A": [[-0.0, 1.791, 1.297], [-0.0, 1.791, 3.242], [1.551, 0.895, 3.89], [1.551, 0.895, 0.648], [-0.0, 1.791, 6.484], [-0.0, 1.791, 8.429], [1.551, 0.895, 9.078], [1.551, 0.895, 5.836], [-1.551, 4.477, 1.297], [-1.551, 4.477, 3.242], [-0.0, 3.582, 3.89], [-0.0, 3.582, 0.648], [-1.551, 4.477, 6.484], [-1.551, 4.477, 8.429], [-0.0, 3.582, 9.078], [-0.0, 3.582, 5.836], [3.102, 1.791, 1.297], [3.102, 1.791, 3.242], [4.653, 0.895, 3.89], [4.653, 0.895, 0.648], [3.102, 1.791, 6.484], [3.102, 1.791, 8.429], [4.653, 0.895, 9.078], [4.653, 0.895, 5.836], [1.551, 4.477, 1.297], [1.551, 4.477, 3.242], [3.102, 3.582, 3.89], [3.102, 3.582, 0.648], [1.551, 4.477, 6.484], [1.551, 4.477, 8.429], [3.102, 3.582, 9.078], [3.102, 3.582, 5.836]]}, "structure_after_relaxing": {"cell_A": [[6.204, 0.0, 0.0], [-3.102, 5.373, 0.0], [0.0, 0.0, 10.365]], "symbols": ["Al", "N", "Ga", "N", "Ga", "N", "Ga", "N", "Ga", "N", "Al", "N", "Ga", "N", "Ga", "N", "Ga", "N", "Ga", "N", "Al", "N", "Ga", "N", "Ga", "N", "Ga", "N", "Al", "N", "Ga", "N"], "positions_A": [[-0.002, 1.793, 1.306], [-0.004, 1.829, 3.203], [1.545, 0.9, 3.894], [1.516, 0.914, 0.665], [0.0, 1.798, 6.476], [0.0, 1.793, 8.41], [1.554, 0.9, 9.08], [1.584, 0.917, 5.835], [-1.55, 4.475, 1.313], [-1.522, 4.456, 3.264], [0.001, 3.575, 3.888], [0.002, 3.544, 0.659], [-1.541, 4.475, 6.475], [-1.545, 4.478, 8.415], [0.008, 3.583, 9.082], [0.035, 3.599, 5.776], [3.104, 1.791, 1.302], [3.104, 1.794, 3.235], [4.657, 0.898, 3.906], [4.688, 0.912, 0.654], [3.104, 1.79, 6.479], [3.102, 1.787, 8.366], [4.65, 0.891, 9.067], [4.621, 0.878, 5.858], [1.549, 4.478, 1.316], [1.52, 4.459, 3.258], [3.099, 3.582, 3.92], [3.099, 3.584, 0.631], [1.544, 4.475, 6.464], [1.545, 4.477, 8.354], [3.094, 3.58, 9.054], [3.07, 3.562, 5.87]]}}, "superlattice_before_relaxing": {"cell_A": [[6.204, 0.0, 0.0], [-3.102, 5.373, 0.0], [0.0, 0.0, 30.895]], "symbols": ["Al", "N", "Al", "N", "Ga", "N", "Ga", "N", "Al", "N", "Al", "N", "Ga", "N", "Ga", "N", "Al", "N", "Ga", "N", "Al", "N", "Ga", "N", "Ga", "N", "Al", "N", "Ga", "N", "Al", "N", "Al", "N", "Al", "N", "Al", "N", "Al", "N", "Al", "N", "Ga", "N", "Ga", "N", "Al", "N", "Al", "N", "Ga", "N", "Ga", "N", "Ga", "N", "Ga", "N", "Al", "N", "Ga", "N", "Ga", "N", "Ga", "N", "Ga", "N", "Al", "N", "Ga", "N", "Ga", "N", "Ga", "N", "Al", "N", "Ga", "N", "Al", "N", "Ga", "N", "Ga", "N", "Al", "N", "Ga", "N", "Ga", "N", "Ga", "N", "Ga", "N"], "positions_A": [[0.003, 1.789, 1.298], [0.032, 1.808, 3.186], [1.555, 0.896, 3.806], [1.553, 0.894, 0.707], [0.01, 1.792, 6.377], [0.005, 1.792, 8.314], [1.558, 0.897, 8.981], [1.589, 0.913, 5.702], [-1.559, 4.475, 1.295], [-1.557, 4.477, 3.196], [-0.007, 3.581, 3.807], [-0.036, 3.563, 0.695], [-1.553, 4.479, 6.377], [-1.585, 4.462, 8.326], [-0.005, 3.584, 8.981], [-0.002, 3.583, 5.691], [3.099, 1.798, 1.286], [3.068, 1.815, 3.171], [4.648, 0.903, 3.831], [4.652, 0.936, 0.687], [3.093, 1.796, 6.38], [3.095, 1.831, 8.276], [4.644, 0.903, 8.963], [4.618, 0.915, 5.775], [1.561, 4.472, 1.291], [1.556, 4.44, 3.235], [3.109, 3.576, 3.823], [3.141, 3.559, 0.623], [1.554, 4.467, 6.387], [1.583, 4.456, 8.342], [3.106, 3.574, 8.96], [3.105, 3.54, 5.709], [0.003, 1.789, 11.53], [0.032, 1.808, 13.417], [1.555, 0.896, 14.038], [1.553, 0.894, 10.939], [-1.559, 4.475, 11.527], [-1.557, 4.477, 13.428], [-0.007, 3.581, 14.039], [-0.036, 3.563, 10.927], [3.099, 1.798, 11.518], [3.068, 1.815, 13.403], [4.648, 0.903, 14.063], [4.652, 0.936, 10.919], [1.561, 4.472, 11.523], [1.556, 4.44, 13.467], [3.109, 3.576, 14.055], [3.141, 3.559, 10.854], [-0.002, 1.793, 16.654], [-0.004, 1.829, 18.551], [1.545, 0.9, 19.241], [1.516, 0.914, 16.013], [0.0, 1.798, 21.824], [0.0, 1.793, 23.758], [1.554, 0.9, 24.427], [1.584, 0.917, 21.183], [-1.55, 4.475, 16.661], [-1.522, 4.456, 18.611], [0.001, 3.575, 19.235], [0.002, 3.544, 16.007], [-1.541, 4.475, 21.822], [-1.545, 4.478, 23.763], [0.008, 3.583, 24.429], [0.035, 3.599, 21.124], [3.104, 1.791, 16.65], [3.104, 1.794, 18.583], [4.657, 0.898, 19.254], [4.688, 0.912, 16.002], [3.104, 1.79, 21.827], [3.102, 1.787, 23.714], [4.65, 0.891, 24.415], [4.621, 0.878, 21.205], [1.549, 4.478, 16.663], [1.52, 4.459, 18.606], [3.099, 3.582, 19.268], [3.099, 3.584, 15.978], [1.544, 4.475, 21.812], [1.545, 4.477, 23.702], [3.094, 3.58, 24.402], [3.07, 3.562, 21.217], [-0.002, 1.793, 27.018], [-0.004, 1.829, 28.916], [1.545, 0.9, 29.606], [1.516, 0.914, 26.377], [-1.55, 4.475, 27.026], [-1.522, 4.456, 28.976], [0.001, 3.575, 29.6], [0.002, 3.544, 26.372], [3.104, 1.791, 27.014], [3.104, 1.794, 28.947], [4.657, 0.898, 29.618], [4.688, 0.912, 26.367], [1.549, 4.478, 27.028], [1.52, 4.459, 28.971], [3.099, 3.582, 29.633], [3.099, 3.584, 26.343]]}, "superlattice_after_relaxing": {"cell_A": [[6.204, 0.0, 0.0], [-3.102, 5.373, 0.0], [0.0, 0.0, 30.895]], "symbols": ["Al", "N", "Al", "N", "Ga", "N", "Ga", "N", "Al", "N", "Al", "N", "Ga", "N", "Ga", "N", "Al", "N", "Ga", "N", "Al", "N", "Ga", "N", "Ga", "N", "Al", "N", "Ga", "N", "Al", "N", "Al", "N", "Al", "N", "Al", "N", "Al", "N", "Al", "N", "Ga", "N", "Ga", "N", "Al", "N", "Al", "N", "Ga", "N", "Ga", "N", "Ga", "N", "Ga", "N", "Al", "N", "Ga", "N", "Ga", "N", "Ga", "N", "Ga", "N", "Al", "N", "Ga", "N", "Ga", "N", "Ga", "N", "Al", "N", "Ga", "N", "Al", "N", "Ga", "N", "Ga", "N", "Al", "N", "Ga", "N", "Ga", "N", "Ga", "N", "Ga", "N"], "positions_A": [[0.003, 1.797, 1.288], [0.034, 1.812, 3.18], [1.555, 0.895, 3.807], [1.548, 0.894, 0.695], [0.011, 1.791, 6.383], [0.005, 1.79, 8.321], [1.559, 0.897, 8.991], [1.589, 0.913, 5.703], [-1.545, 4.475, 1.289], [-1.549, 4.477, 3.192], [-0.007, 3.58, 3.816], [-0.039, 3.558, 0.617], [-1.555, 4.478, 6.38], [-1.587, 4.461, 8.332], [-0.006, 3.584, 8.989], [-0.002, 3.582, 5.697], [3.097, 1.791, 1.289], [3.068, 1.81, 3.171], [4.65, 0.903, 3.832], [4.655, 0.936, 0.683], [3.093, 1.797, 6.382], [3.095, 1.832, 8.281], [4.643, 0.903, 8.975], [4.619, 0.914, 5.776], [1.542, 4.471, 1.288], [1.55, 4.439, 3.232], [3.109, 3.576, 3.813], [3.137, 3.563, 0.682], [1.556, 4.466, 6.391], [1.584, 4.456, 8.349], [3.106, 3.573, 8.972], [3.105, 3.54, 5.704], [0.003, 1.79, 11.54], [0.034, 1.81, 13.423], [1.546, 0.895, 14.061], [1.554, 0.893, 10.951], [-1.557, 4.474, 11.542], [-1.553, 4.476, 13.444], [-0.008, 3.575, 14.066], [-0.037, 3.563, 10.934], [3.099, 1.797, 11.54], [3.067, 1.811, 13.431], [4.656, 0.903, 14.084], [4.65, 0.936, 10.932], [1.558, 4.471, 11.539], [1.551, 4.438, 13.483], [3.109, 3.58, 14.067], [3.14, 3.558, 10.87], [0.006, 1.796, 16.638], [0.001, 1.831, 18.54], [1.545, 0.899, 19.235], [1.513, 0.912, 15.959], [-0.001, 1.799, 21.816], [0.0, 1.795, 23.756], [1.555, 0.901, 24.423], [1.585, 0.917, 21.18], [-1.549, 4.476, 16.638], [-1.52, 4.457, 18.595], [0.002, 3.576, 19.222], [-0.005, 3.539, 15.957], [-1.541, 4.474, 21.816], [-1.545, 4.478, 23.762], [0.009, 3.585, 24.427], [0.035, 3.599, 21.116], [3.093, 1.792, 16.634], [3.1, 1.793, 18.571], [4.658, 0.897, 19.234], [4.687, 0.915, 16.026], [3.106, 1.791, 21.817], [3.103, 1.788, 23.71], [4.651, 0.891, 24.412], [4.621, 0.878, 21.195], [1.546, 4.467, 16.64], [1.519, 4.456, 18.59], [3.099, 3.582, 19.251], [3.104, 3.582, 15.946], [1.545, 4.476, 21.801], [1.545, 4.478, 23.697], [3.094, 3.581, 24.399], [3.07, 3.563, 21.208], [0.0, 1.794, 27.019], [0.001, 1.832, 28.92], [1.542, 0.899, 29.626], [1.517, 0.917, 26.377], [-1.549, 4.478, 27.024], [-1.517, 4.461, 28.977], [-0.004, 3.574, 29.612], [0.004, 3.545, 26.376], [3.103, 1.791, 27.021], [3.101, 1.791, 28.961], [4.662, 0.904, 29.625], [4.688, 0.913, 26.373], [1.549, 4.478, 27.037], [1.518, 4.46, 28.993], [3.107, 3.584, 29.633], [3.098, 3.585, 26.349]]}, "run_times": ["r²SCAN+rVV10 relaxation of a strained layer in VASP, 2 runs (32 atoms): 785 to 1,080 s each on 16 vCPUs (AMD EPYC).", "r²SCAN and HSE06 levels of a strained layer in VASP, 2 runs (32 atoms): 1,440 to 4,783 s each on 16 vCPUs (AMD EPYC).", "r²SCAN levels of a strained layer, without and with spin–orbit coupling, in VASP, 2 runs (32 atoms): 847 to 1,133 s each on 16 vCPUs (AMD EPYC, Intel Xeon).", "r²SCAN relaxation of the superlattice in VASP, 2 runs (96 atoms): 854 to 915 s each on 60 vCPUs (AMD EPYC, Intel Xeon)."]}